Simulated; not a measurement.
{"material": "amorphous SiO₂/largely crystalline HfO₂ with an oxide layer of 50% Dy and 50% Ge", "family": "dipole layers between amorphous silica and largely crystalline hafnia", "design": {"dopant": "Ge", "codopant": "Dy", "share": 50}, "added_cations_1e14_per_cm2": {"Dy": 3.63, "Ge": 3.63}, "method": "Learned potentials made this structure. NEP89 quenched the two films, and PET-MAD relaxed them, and then, with every mass set to 25 u, melted the middle of the stack at 5000 K, held it at 3200 K for 4.5 ps, cooled it to 1400 K in 9 ps and then to 100 K, and relaxed it. r²SCAN in our DFT code at 500 eV (PAW, Γ point, dipole correction) then relaxed it for up to 12 steps, towards 0.12 eV/Å. Atoms tagged 0 stayed where the potentials put them, and those tagged 2 moved as one body. The undoped stacks' and crystalline oxides' values were calculated beforehand in our DFT code, with the same PAW files. A threshold shift is the vacuum step of a blank, which is the same stack with a layer of HfO₂, less this stack's. The learned potential is poor for open 4f shells, so it melted Y in place of Dy, and only the DFT relaxation tells the two apart. There Dy is trivalent, with its 4f electrons held in the core, so their levels are left out of the gap.", "check_against_measurements": "This method missed its check: for six elements, differences between mean shifts were 0.32 V off, where 0.25 was allowed and predicting no change gives 0.44. That supports a large change's direction, and not its size. The other quantities are unchecked. Measured with Dy alone, in other stacks: about −0.25 V from a 1 nm cap, of which an unknown share reached the interface (Van Elshocht et al., Journal of Vacuum Science and Technology B 27, 209, 2009). No measured shift was compared for Ge.", "limits": "There is no silicon channel, gate metal or fixed charge, and the layer was put at the interface by hand. The potentials have no explicit long-range electrostatics. PET-MAD's energies favour large dipoles more than r²SCAN's do, so it probably exaggerates differences between layers. The slab's free faces can set its gap. The melt's height is fixed by an assumed volume for each oxide, which the added thickness mostly repeats.", "note": "This is one small glass. Its step scatters from glass to glass by 0.6 to 1.2 V, depending on the layer, so only the mean of many is a prediction. A state's shares are as our DFT code divides it among the atoms, and another division would give other shares.", "caution": "Some of these results are doubtful; see the notes after them.", "zero_of_the_shifts": "The blank only adds HfO₂ to HfO₂, which should shift nothing, yet its vacuum step lies 0.26 ± 0.05 V from that of the stack with no layer, for an unknown cause. So the zero of these shifts is unsure by about that much, and those from the blank were mostly more negative than the measured ones. This layer's mean shift is negative from the blank and positive from the stack with no layer, so the calculation doesn't show which way it moves a threshold.", "threshold_shift_of_all_cells_V": {"mean": -0.188, "standard_error": 0.068, "cells": 127, "mean_from_the_stack_with_no_layer": 0.074}, "r2SCAN": {"vacuum_step_hafnia_less_silica_eV": -1.032, "slab_gap_eV": 3.806, "highest_filled_state_shares": {"O": 0.95, "Si": 0.0, "Hf": 0.05, "Ge": 0.0, "Dy": 0.0}, "lowest_empty_state_shares": {"O": 0.62, "Si": 0.03, "Hf": 0.11, "Ge": 0.18, "Dy": 0.06}, "threshold_shift_V": -0.612, "largest_force_left_eV_per_angstrom": 0.085, "dopants": {"Dy": {"effective_coordination_number": 5.25, "oxygen_bond_angstrom": 2.267, "share_of_its_oxygens_on_Si": 0.16, "share_of_its_oxygens_on_Hf": 0.74}, "Ge": {"effective_coordination_number": 4.15, "oxygen_bond_angstrom": 1.77, "share_of_its_oxygens_on_Si": 0.4, "share_of_its_oxygens_on_Hf": 0.4}}, "Si_O_Si_bridges": 43, "oxygens_on_one_Si": 10, "O_O_bonds": 0}, "structure_from_the_learned_potentials": {"cell_angstrom": [10.5, 10.5, 29.0], "elements": "O O O O O O Si Si Si O O O Si O Si Si Si Si O O O O O Si O O O Si O O Si O O O Si O O O Si O O Si O O O O O Si Si O Si O O O O O Si O O Si O Si O Si Si Si O O Si O O O O Hf Hf O Hf Hf O O Hf O O O Hf O O O O O O O Hf O Hf O O O O O Hf Hf O O O Hf Hf Hf O Hf O Hf O O O Hf O Hf O O O O O Hf O O O O O Hf O O Hf O Hf O O O Hf O O Hf Hf O Ge O Ge O O Dy O Dy Dy O O Ge O O O Ge Dy O O O O O", "tags": "1100110000001101000110000111010110110110110000010000101110000101010101111222211212222121212221212122212221121111211212122121111222121111111122121111111111111111111111", "positions_angstrom": [[9.995, 5.026, 12.55], [3.195, 5.614, 10.593], [2.245, 6.961, 5.911], [9.739, 0.756, 5.125], [0.851, 1.613, 11.354], [7.433, 10.092, 9.86], [4.377, 3.445, 6.693], [8.325, 4.834, 6.473], [2.793, 5.748, 6.84], [3.972, 4.904, 6.06], [1.731, 2.239, 8.763], [9.006, 8.667, 5.452], [4.768, 9.188, 11.385], [4.02, 9.764, 12.659], [6.05, 4.673, 8.701], [7.726, 9.445, 11.34], [5.438, 9.182, 6.529], [8.047, 7.608, 6.25], [8.058, 1.578, 6.896], [2.885, 3.111, 11.149], [0.697, 6.804, 11.05], [2.16, 9.079, 7.662], [0.265, 2.458, 6.701], [9.608, 6.411, 8.484], [4.755, 3.789, 8.253], [6.857, 3.979, 9.934], [0.086, 0.199, 13.658], [0.328, 1.612, 12.899], [3.973, 8.956, 5.854], [9.069, 8.512, 11.335], [6.451, 1.424, 6.773], [5.046, 4.367, 11.884], [2.944, 4.923, 13.223], [10.213, 9.863, 7.332], [10.379, 5.399, 11.032], [0.613, 4.108, 10.35], [1.187, 9.284, 5.254], [5.548, 6.083, 9.334], [3.455, 4.523, 11.744], [9.506, 5.06, 7.586], [9.228, 5.868, 9.964], [0.195, 8.351, 11.126], [5.422, 9.258, 8.172], [1.712, 4.614, 7.311], [3.032, 2.526, 6.579], [6.487, 8.022, 6.123], [5.645, 2.652, 6.061], [4.032, 6.613, 9.628], [9.346, 2.083, 6.035], [3.34, 6.514, 8.152], [2.411, 8.58, 6.126], [6.914, 4.845, 7.32], [6.332, 8.688, 11.757], [8.411, 7.38, 7.858], [0.569, 9.298, 9.851], [9.421, 2.447, 12.904], [1.519, 2.75, 10.34], [0.404, 7.352, 8.255], [8.251, 6.157, 5.536], [1.647, 2.975, 7.334], [6.047, 0.08, 5.97], [0.832, 9.246, 13.872], [5.942, 1.275, 8.306], [6.499, 3.843, 11.506], [10.173, 9.781, 5.711], [5.966, 10.417, 9.181], [8.738, 3.546, 5.551], [4.919, 10.481, 10.393], [0.667, 8.96, 8.276], [4.088, 8.0, 10.476], [3.805, 10.195, 18.34], [8.076, 0.053, 12.503], [2.452, 6.881, 19.36], [2.029, 4.48, 22.343], [9.026, 4.474, 22.349], [0.277, 0.339, 22.051], [0.282, 7.064, 23.444], [7.209, 2.946, 19.792], [5.446, 9.41, 20.162], [7.28, 5.589, 22.064], [10.448, 8.229, 16.659], [7.28, 0.34, 22.058], [5.531, 5.92, 23.875], [0.261, 3.06, 21.86], [3.778, 1.811, 23.444], [5.464, 1.757, 20.322], [2.027, 0.671, 23.861], [7.565, 2.777, 14.382], [5.526, 3.108, 23.829], [2.036, 9.645, 20.13], [2.037, 8.364, 23.807], [3.796, 8.313, 21.856], [0.273, 1.812, 23.443], [6.082, 0.722, 14.264], [3.787, 7.066, 23.444], [7.818, 3.237, 17.7], [9.032, 8.361, 23.821], [5.022, 2.252, 18.006], [2.033, 5.924, 23.867], [2.02, 3.11, 23.81], [5.532, 9.725, 22.34], [1.839, 5.485, 18.159], [9.028, 0.666, 23.869], [3.781, 0.34, 22.049], [5.537, 8.362, 23.819], [5.664, 0.424, 18.858], [9.111, 4.729, 16.981], [5.532, 4.475, 22.352], [4.537, 6.886, 14.931], [1.846, 0.223, 18.365], [10.451, 1.236, 18.778], [3.911, 3.095, 19.639], [5.523, 0.665, 23.867], [10.314, 6.399, 17.382], [2.017, 4.262, 20.182], [7.276, 1.812, 23.451], [3.636, 4.53, 18.157], [9.028, 9.725, 22.342], [2.484, 6.338, 16.377], [9.035, 5.918, 23.873], [3.786, 3.061, 21.863], [1.736, 4.066, 16.007], [3.784, 5.588, 22.059], [3.484, 8.092, 16.13], [2.314, 1.894, 19.412], [5.705, 4.398, 19.977], [9.889, 2.485, 16.184], [9.019, 3.109, 23.827], [7.274, 3.058, 21.866], [2.03, 9.73, 22.336], [7.701, 1.048, 19.185], [0.278, 5.586, 22.058], [3.611, 8.484, 19.674], [9.01, 3.76, 20.205], [0.45, 2.96, 19.81], [1.687, 8.857, 17.319], [2.223, 9.341, 14.704], [0.224, 4.124, 18.227], [3.474, 4.822, 15.127], [7.534, 5.99, 17.145], [0.276, 8.311, 21.858], [7.284, 7.066, 23.451], [8.876, 1.145, 17.519], [7.286, 8.31, 21.861], [6.336, 9.902, 15.484], [7.408, 4.718, 12.564], [8.796, 4.066, 13.473], [4.611, 9.802, 15.724], [1.933, 1.137, 16.479], [5.52, 5.701, 18.091], [6.622, 2.256, 11.815], [6.746, 6.367, 15.012], [5.884, 2.631, 16.026], [9.392, 9.789, 17.167], [4.046, 2.787, 14.935], [7.352, 1.476, 13.179], [1.097, 8.844, 12.352], [1.44, 2.24, 13.948], [6.844, 0.464, 16.839], [1.118, 2.476, 15.744], [3.542, 0.63, 14.217], [5.447, 4.783, 16.002], [7.19, 8.468, 15.217], [8.773, 5.011, 14.981], [4.575, 7.659, 17.852], [10.378, 8.248, 14.711]]}, "structure_after_r2SCAN": {"cell_angstrom": [10.5, 10.5, 29.0], "elements": "O O O O O O Si Si Si O O O Si O Si Si Si Si O O O O O Si O O O Si O O Si O O O Si O O O Si O O Si O O O O O Si Si O Si O O O O O Si O O Si O Si O Si Si Si O O Si O O O O Hf Hf O Hf Hf O O Hf O O O Hf O O O O O O O Hf O Hf O O O O O Hf Hf O O O Hf Hf Hf O Hf O Hf O O O Hf O Hf O O O O O Hf O O O O O Hf O O Hf O Hf O O O Hf O O Hf Hf O Ge O Ge O O Dy O Dy Dy O O Ge O O O Ge Dy O O O O O", "tags": "1100110000001101000110000111010110110110110000010000101110000101010101111222211212222121212221212122212221121111211212122121111222121111111122121111111111111111111111", "positions_angstrom": [[10.024, 5.016, 12.507], [3.221, 5.581, 10.542], [2.245, 6.961, 5.911], [9.739, 0.756, 5.125], [0.897, 1.529, 11.259], [7.46, 10.044, 9.792], [4.377, 3.445, 6.693], [8.325, 4.834, 6.473], [2.793, 5.748, 6.84], [3.972, 4.904, 6.06], [1.731, 2.239, 8.763], [9.006, 8.667, 5.452], [4.788, 9.162, 11.356], [4.033, 9.703, 12.63], [6.05, 4.673, 8.701], [7.752, 9.38, 11.262], [5.438, 9.182, 6.529], [8.047, 7.608, 6.25], [8.058, 1.578, 6.896], [2.919, 3.072, 11.111], [0.738, 6.782, 10.989], [2.16, 9.079, 7.662], [0.265, 2.458, 6.701], [9.608, 6.411, 8.484], [4.755, 3.789, 8.253], [6.895, 3.984, 9.895], [0.1, 0.173, 13.594], [0.35, 1.559, 12.787], [3.973, 8.956, 5.854], [9.076, 8.424, 11.274], [6.451, 1.424, 6.773], [5.072, 4.342, 11.845], [2.933, 4.91, 13.136], [10.213, 9.863, 7.332], [10.417, 5.381, 10.997], [0.646, 4.082, 10.337], [1.187, 9.284, 5.254], [5.566, 6.089, 9.323], [3.479, 4.491, 11.688], [9.506, 5.06, 7.586], [9.242, 5.848, 9.956], [0.206, 8.316, 11.075], [5.422, 9.258, 8.172], [1.712, 4.614, 7.311], [3.032, 2.526, 6.579], [6.487, 8.022, 6.123], [5.645, 2.652, 6.061], [4.048, 6.609, 9.61], [9.346, 2.083, 6.035], [3.34, 6.514, 8.152], [2.411, 8.58, 6.126], [6.914, 4.845, 7.32], [6.355, 8.646, 11.699], [8.411, 7.38, 7.858], [0.555, 9.312, 9.835], [9.462, 2.413, 12.716], [1.544, 2.721, 10.323], [0.404, 7.352, 8.255], [8.251, 6.157, 5.536], [1.647, 2.975, 7.334], [6.047, 0.08, 5.97], [0.842, 9.216, 13.791], [5.942, 1.275, 8.306], [6.522, 3.824, 11.457], [10.173, 9.781, 5.711], [5.982, 10.411, 9.169], [8.738, 3.546, 5.551], [4.962, 10.479, 10.398], [0.667, 8.96, 8.276], [4.092, 7.995, 10.44], [3.819, 10.153, 18.106], [8.143, 0.011, 12.385], [2.53, 6.817, 19.144], [2.058, 4.44, 22.066], [9.055, 4.434, 22.072], [0.306, 0.298, 21.775], [0.312, 7.023, 23.168], [7.238, 2.9, 19.537], [5.487, 9.363, 19.898], [7.309, 5.549, 21.788], [10.472, 8.157, 16.536], [7.309, 0.3, 21.782], [5.561, 5.88, 23.599], [0.291, 3.02, 21.584], [3.808, 1.77, 23.167], [5.484, 1.714, 20.05], [2.056, 0.63, 23.585], [7.667, 2.692, 14.26], [5.555, 3.068, 23.552], [2.051, 9.595, 19.884], [2.066, 8.323, 23.531], [3.825, 8.272, 21.579], [0.303, 1.772, 23.167], [6.094, 0.699, 14.076], [3.816, 7.025, 23.167], [7.814, 3.194, 17.461], [9.062, 8.32, 23.545], [5.012, 2.174, 17.74], [2.062, 5.883, 23.591], [2.05, 3.07, 23.534], [5.562, 9.685, 22.063], [1.865, 5.43, 17.96], [9.058, 0.625, 23.592], [3.811, 0.3, 21.773], [5.566, 8.322, 23.542], [5.689, 0.37, 18.601], [9.124, 4.699, 16.844], [5.561, 4.434, 22.075], [4.588, 6.832, 14.765], [1.861, 0.173, 18.141], [10.48, 1.184, 18.537], [3.943, 3.053, 19.355], [5.553, 0.625, 23.59], [10.35, 6.34, 17.274], [2.056, 4.217, 19.898], [7.306, 1.771, 23.174], [3.685, 4.496, 17.859], [9.057, 9.684, 22.065], [2.49, 6.322, 16.179], [9.064, 5.878, 23.596], [3.816, 3.021, 21.586], [1.772, 4.03, 15.841], [3.813, 5.547, 21.782], [3.515, 8.048, 15.921], [2.345, 1.849, 19.16], [5.724, 4.353, 19.718], [9.927, 2.405, 15.968], [9.049, 3.068, 23.55], [7.304, 3.018, 21.589], [2.06, 9.689, 22.059], [7.731, 1.012, 18.946], [0.308, 5.546, 21.782], [3.638, 8.45, 19.424], [9.038, 3.744, 19.922], [0.492, 2.897, 19.555], [1.71, 8.794, 17.154], [2.241, 9.295, 14.594], [0.27, 4.03, 17.977], [3.524, 4.794, 15.013], [7.571, 5.997, 16.936], [0.306, 8.271, 21.582], [7.314, 7.025, 23.174], [8.903, 1.078, 17.29], [7.315, 8.269, 21.584], [6.354, 9.852, 15.257], [7.429, 4.68, 12.527], [8.849, 3.996, 13.381], [4.643, 9.774, 15.563], [2.002, 1.085, 16.241], [5.564, 5.697, 17.873], [6.646, 2.231, 11.705], [6.803, 6.31, 14.795], [5.944, 2.6, 15.826], [9.421, 9.714, 17.011], [4.09, 2.776, 14.754], [7.392, 1.427, 13.036], [1.116, 8.83, 12.276], [1.468, 2.224, 13.786], [6.9, 0.407, 16.604], [1.154, 2.446, 15.572], [3.53, 0.63, 14.136], [5.527, 4.745, 15.81], [7.205, 8.422, 14.976], [8.829, 4.954, 14.87], [4.618, 7.638, 17.631], [10.384, 8.196, 14.59]]}, "notes_on_the_results": {"known_limit": "Where our DFT code holds a lanthanide's 4f shell in the core, it uses pslibrary's PAW files with an added f projector. That projector was set by agreement with VASP, so a repeat in VASP isn't wholly independent. "}, "run_times": ["melt and quench of 2 cells with the learned potential PET-MAD, 64 runs (166 atoms): 1,964 to 5,375 s each on 4 vCPUs (AMD EPYC, Intel Xeon).", "r²SCAN relaxation in our DFT code, 128 runs (166 atoms): 105 to 1,311 s each on 16 vCPUs (AMD EPYC, Intel Xeon).", "HSE06 single point in our DFT code, 4 runs (166 atoms): 472 to 553 s each on 16 vCPUs (AMD EPYC)."]}